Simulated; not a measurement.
{"series": "Loss of Cl from TiCl2Z2 as a radical, in the gas", "what_changes": "the ligand Z, which stays", "about": "These values are gathered from the members' own records, and the series may have further members that aren't given here. A pair of members is compared in the methods that have both. The methods disagree on it if two put it in opposite orders, each by more than any stated margin, and it's otherwise too close to tell if one is within that margin. Signs are counted likewise. A percentage is null where the mean size is within the margin. Agreement between methods doesn't show that they're right.", "quantities": [{"quantity": "the reaction's enthalpy at 298 K, in kJ/mol", "methods_and_checks": ["Single points, in Gaussian bases, on PBE0-D3(BJ) structures, with shared vibrational and spin–orbit terms. CCSD(T) is in a triple-zeta basis, with MP2's correction to quadruple zeta. A member may never have been made. The check that follows covers only the members that are marked as within it. On 30 measured transition metals' bond enthalpies (nearly all to F, Cl or methyl, and none of them to Zr or Hf), ωB97M-V is off by a mean of 18 kJ/mol (4.8%), and passes the marks that were set beforehand."], "members": [{"member": "TiCp2Cl2 (Z = Cp)", "note": "It's within the check. ωB97M-V's reaction energy is 30 kJ/mol below CCSD(T)'s 327 (both electronic), so the main value is unsure.", "ωB97M-V": 287.8, "PBE0-D3(BJ)": 299.4, "r²SCAN-D4": 324.6, "ωB97M(2)": 324.0, "CCSD(T)": 318.1}, {"member": "TiF2Cl2 (Z = F)", "note": "It's within the check.", "ωB97M-V": 367.4, "PBE0-D3(BJ)": 380.9, "r²SCAN-D4": 417.3, "ωB97M(2)": 383.6, "CCSD(T)": 379.4}, {"member": "TiCl2(NH2)2 (Z = NH2, amido)", "note": "It's within the check.", "ωB97M-V": 396.6, "PBE0-D3(BJ)": 408.2, "r²SCAN-D4": 436.7, "ωB97M(2)": 414.8, "CCSD(T)": 414.5}, {"member": "TiCl2(NMe2)2 (Z = NMe2, dimethylamido)", "note": "It's within the check.", "ωB97M-V": 425.7, "PBE0-D3(BJ)": 434.5, "r²SCAN-D4": 461.6, "ωB97M(2)": 450.0, "CCSD(T)": 448.7}, {"member": "TiCl2(OH)2 (Z = OH, hydroxo)", "note": "It's within the check.", "ωB97M-V": 377.0, "PBE0-D3(BJ)": 390.6, "r²SCAN-D4": 423.5, "ωB97M(2)": 392.3, "CCSD(T)": 389.7}, {"member": "TiCl2(OiPr)2 (Z = OiPr, isopropoxo)", "note": "It's within the check.", "ωB97M-V": 392.7, "PBE0-D3(BJ)": 404.7, "r²SCAN-D4": 434.2, "ωB97M(2)": 411.4, "CCSD(T)": 408.8}], "agreement": {"margin": 4.0, "all methods": {"on_each_member's_sign": {"agree": 6, "disagree": 0}, "on_each_pair's_order": {"agree": 14, "disagree": 0, "too_close_to_tell": 1}}, "PBE0-D3(BJ) against ωB97M-V": {"on_each_member's_sign": {"agree": 6, "disagree": 0}, "on_each_pair's_order": {"agree": 14, "disagree": 0, "too_close_to_tell": 1}, "mean_difference": 11.8, "mean_absolute_difference_as_percent_of_the_mean_size": 3.2, "mean_absolute_difference_in_changes_between_members_as_percent_of_their_mean_size": 3.8}, "r²SCAN-D4 against ωB97M-V": {"on_each_member's_sign": {"agree": 6, "disagree": 0}, "on_each_pair's_order": {"agree": 14, "disagree": 0, "too_close_to_tell": 1}, "mean_difference": 41.8, "mean_absolute_difference_as_percent_of_the_mean_size": 11.2, "mean_absolute_difference_in_changes_between_members_as_percent_of_their_mean_size": 12.7}, "ωB97M(2) against ωB97M-V": {"on_each_member's_sign": {"agree": 6, "disagree": 0}, "on_each_pair's_order": {"agree": 14, "disagree": 0, "too_close_to_tell": 1}, "mean_difference": 21.5, "mean_absolute_difference_as_percent_of_the_mean_size": 5.7, "mean_absolute_difference_in_changes_between_members_as_percent_of_their_mean_size": 16.3}, "CCSD(T) against ωB97M-V": {"on_each_member's_sign": {"agree": 6, "disagree": 0}, "on_each_pair's_order": {"agree": 14, "disagree": 0, "too_close_to_tell": 1}, "mean_difference": 18.7, "mean_absolute_difference_as_percent_of_the_mean_size": 5.0, "mean_absolute_difference_in_changes_between_members_as_percent_of_their_mean_size": 15.7}}}, {"quantity": "the length of the bond that breaks, in Å", "methods_and_checks": ["Relaxed in PBE0-D3(BJ), in the DFT code. On 33 measured gas-phase bond lengths, PBE0-D3(BJ) is off by a mean of 0.009 Å (0.5%), and passes the marks that were set beforehand."], "members": [{"member": "TiCp2Cl2 (Z = Cp)", "PBE0-D3(BJ)": 2.319}, {"member": "TiF2Cl2 (Z = F)", "PBE0-D3(BJ)": 2.172}, {"member": "TiCl2(NH2)2 (Z = NH2, amido)", "PBE0-D3(BJ)": 2.21}, {"member": "TiCl2(NMe2)2 (Z = NMe2, dimethylamido)", "PBE0-D3(BJ)": 2.241}, {"member": "TiCl2(OH)2 (Z = OH, hydroxo)", "PBE0-D3(BJ)": 2.2}, {"member": "TiCl2(OiPr)2 (Z = OiPr, isopropoxo)", "PBE0-D3(BJ)": 2.219}]}]}